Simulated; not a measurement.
{"material": "Si₀.₇₁₈₇₅Ge₀.₂₈₁₂₅/Si₀.₉₀₆₂₅Ge₀.₀₉₃₇₅ on Si(001)", "family": "junctions of silicon, germanium and tin", "design": {"substrate": "Si", "face": "001", "first": "Si0.71875Ge0.28125", "second": "Si0.90625Ge0.09375"}, "junction": "Si₀.₇₁₈₇₅Ge₀.₂₈₁₂₅/Si₀.₉₀₆₂₅Ge₀.₀₉₃₇₅ on Si(001)", "substrate": "Si", "face": "001", "method": "VASP. Each layer is strained to the substrate's lattice and relaxed in r²SCAN+rVV10. Its band edges are HSE06's, plus the shift that spin–orbit coupling gives the valence edge in r²SCAN. A superlattice of the two, relaxed in r²SCAN, lines them up. An alloy's conduction edge is the centre of its lowest unfolded valley. Its valence edge comes from the centre of its cell's three top levels, split again by the standard three-band formula, with its parents' calculated splitting under this strain and the cell's own strength of spin–orbit coupling.", "check_against_measurements": {"summary": "Against 19 measured junctions on (001), the barrier for holes missed by 0.10 eV on average, which passed narrowly. Most were measured by only one laboratory each, 17 have pure silicon as one side, and only three differ in tin, by up to 10%. The four barriers for electrons all join silicon to alloys with at most 35% germanium, so those in germanium-rich or tin alloys are unchecked, as are junctions of germanium with its tin alloys, the (110) face and the gaps.", "properties": {"barrier for holes": {"bar": "met", "least_change_taken_as_resolved": "0.2 eV"}, "barrier for electrons": {"bar": "missed, with only four measured junctions against the six needed, though those were 0.05 eV off on average", "least_change_taken_as_resolved": "0.2 eV"}}}, "limits": "The atoms are at rest and the interfaces abrupt. Each layer is taken as coherent and uniform, whether or not it could be grown so. This method's gaps are mostly too small, by up to about 0.3 eV in cubic III–V compounds, 0.5 in cubic II–VI ones and 0.9 in ZnO, so it can close a narrow gap that is really open. Against the centre of the top levels in cells of 256 atoms, in r²SCAN without spin–orbit coupling, an alloy's valence edge was mostly within 0.04 eV, but up to 0.12 too low in alloys of very unlike anions, whose highest, partly localised level lay up to 0.18 above it. The small cell also mixes the valleys, so the conduction edge can lie 0.3 eV above the cell's lowest level, and is then uncertain by about 0.1.", "definition": "A barrier is the step in energy that a carrier meets in passing from the first layer into the second, as the mean of the superlattice's two interfaces. For electrons it is the second layer's conduction edge less the first's, and for holes the first layer's valence edge less the second's.", "barriers_eV": {"HSE06": {"electrons": -0.064, "holes": 0.178}, "HSE06 with spin–orbit coupling": {"electrons": -0.064, "holes": 0.195}}, "alignment_as_calculated": "of type II, with electrons in the second layer and holes in the first, whose edges lie 0.85 eV apart, though its smaller barrier is near enough to zero for the method's error to change the type", "first_layer": {"material": "Si0.71875Ge0.28125", "cell": "one special quasirandom structure of 32 atoms", "unstrained_a_by_Vegards_law_A": 5.493, "mean_strain_in_plane_percent": -1.11, "strain_along_growth_axis_percent": 0.62, "mean_tensile_stress_in_plane_GPa": -1.8, "mean_bond_lengths_A": {"Ge–Ge": 2.413, "Si–Ge": 2.383, "Si–Si": 2.345}, "band_gap_eV": {"HSE06": 0.957, "HSE06 with spin–orbit coupling": 0.915}, "HSE06_valleys_above_conduction_edge_eV": {"Δ": [0.0, 0.0, 0.14], "X": [0.11, 0.12, 0.22], "L": [0.84, 0.84, 0.83, 0.84], "Γ": [2.12]}, "splitting_of_top_two_valence_bands_from_its_parents_under_this_strain_eV": 0.059, "small_cells_own_highest_level_above_the_valence_edge_eV": -0.001, "structure_before_relaxing": {"cell_A": [[7.682, 0.0, 0.0], [0.0, 7.682, 0.0], [0.0, 0.0, 11.102]], "symbols": ["Si", "Si", "Si", "Si", "Ge", "Si", "Si", "Ge", "Si", "Si", "Si", "Si", "Si", "Ge", "Si", "Si", "Ge", "Si", "Si", "Si", "Ge", "Ge", "Ge", "Si", "Si", "Si", "Ge", "Si", "Si", "Si", "Ge", "Si"], "positions_A": [[0.0, 0.0, 0.694], [1.92, 0.0, 2.082], [1.92, 1.92, 3.469], [0.0, 1.92, 4.857], [0.0, 0.0, 6.245], [1.92, 0.0, 7.633], [1.92, 1.92, 9.02], [0.0, 1.92, 10.408], [0.0, 3.841, 0.694], [1.92, 3.841, 2.082], [1.92, 5.762, 3.469], [0.0, 5.762, 4.857], [0.0, 3.841, 6.245], [1.92, 3.841, 7.633], [1.92, 5.762, 9.02], [0.0, 5.762, 10.408], [3.841, 0.0, 0.694], [5.762, 0.0, 2.082], [5.762, 1.92, 3.469], [3.841, 1.92, 4.857], [3.841, 0.0, 6.245], [5.762, 0.0, 7.633], [5.762, 1.92, 9.02], [3.841, 1.92, 10.408], [3.841, 3.841, 0.694], [5.762, 3.841, 2.082], [5.762, 5.762, 3.469], [3.841, 5.762, 4.857], [3.841, 3.841, 6.245], [5.762, 3.841, 7.633], [5.762, 5.762, 9.02], [3.841, 5.762, 10.408]]}, "structure_after_relaxing": {"cell_A": [[7.682, 0.0, 0.0], [0.0, 7.682, 0.0], [0.0, 0.0, 11.054]], "symbols": ["Si", "Si", "Si", "Si", "Ge", "Si", "Si", "Ge", "Si", "Si", "Si", "Si", "Si", "Ge", "Si", "Si", "Ge", "Si", "Si", "Si", "Ge", "Ge", "Ge", "Si", "Si", "Si", "Ge", "Si", "Si", "Si", "Ge", "Si"], "positions_A": [[0.007, -0.021, 0.724], [1.901, -0.003, 2.109], [1.917, 1.935, 3.444], [0.004, 1.948, 4.805], [0.039, 0.004, 6.192], [1.925, -0.0, 7.642], [1.941, 1.909, 8.986], [0.03, 1.923, 10.395], [0.013, 3.861, 0.721], [1.923, 3.844, 2.078], [1.92, 5.747, 3.449], [0.027, 5.734, 4.826], [-0.011, 3.838, 6.192], [1.921, 3.841, 7.594], [1.917, 5.773, 9.008], [0.024, 5.757, 10.4], [3.834, 0.003, 0.701], [5.781, 0.02, 2.078], [5.765, 1.928, 3.442], [3.837, 1.945, 4.799], [3.803, -0.0, 6.186], [5.758, -0.005, 7.594], [5.74, 1.959, 8.985], [3.813, 1.948, 10.373], [3.826, 3.839, 0.7], [5.758, 3.822, 2.047], [5.761, 5.755, 3.449], [3.814, 5.737, 4.82], [3.853, 3.841, 6.186], [5.762, 3.846, 7.546], [5.765, 5.723, 9.008], [3.817, 5.735, 10.378]]}}, "second_layer": {"material": "Si0.90625Ge0.09375", "cell": "one special quasirandom structure of 32 atoms", "unstrained_a_by_Vegards_law_A": 5.452, "mean_strain_in_plane_percent": -0.37, "strain_along_growth_axis_percent": 0.22, "mean_tensile_stress_in_plane_GPa": -0.6, "mean_bond_lengths_A": {"Ge–Ge": 2.423, "Si–Ge": 2.382, "Si–Si": 2.351}, "band_gap_eV": {"HSE06": 1.071, "HSE06 with spin–orbit coupling": 1.046}, "HSE06_valleys_above_conduction_edge_eV": {"Δ": [0.0, 0.0, 0.05], "X": [0.09, 0.13, 0.15], "L": [1.01, 1.01, 1.02, 1.01], "Γ": [2.14]}, "splitting_of_top_two_valence_bands_from_its_parents_under_this_strain_eV": 0.025, "small_cells_own_highest_level_above_the_valence_edge_eV": 0.0, "structure_before_relaxing": {"cell_A": [[7.682, 0.0, 0.0], [0.0, 7.682, 0.0], [0.0, 0.0, 10.942]], "symbols": ["Si", "Si", "Si", "Si", "Si", "Si", "Si", "Si", "Si", "Si", "Si", "Si", "Si", "Si", "Si", "Si", "Si", "Si", "Si", "Si", "Si", "Si", "Ge", "Si", "Si", "Si", "Si", "Si", "Si", "Ge", "Si", "Ge"], "positions_A": [[0.0, 0.0, 0.684], [1.92, 0.0, 2.052], [1.92, 1.92, 3.419], [0.0, 1.92, 4.787], [0.0, 0.0, 6.155], [1.92, 0.0, 7.522], [1.92, 1.92, 8.89], [0.0, 1.92, 10.258], [0.0, 3.841, 0.684], [1.92, 3.841, 2.052], [1.92, 5.762, 3.419], [0.0, 5.762, 4.787], [0.0, 3.841, 6.155], [1.92, 3.841, 7.522], [1.92, 5.762, 8.89], [0.0, 5.762, 10.258], [3.841, 0.0, 0.684], [5.762, 0.0, 2.052], [5.762, 1.92, 3.419], [3.841, 1.92, 4.787], [3.841, 0.0, 6.155], [5.762, 0.0, 7.522], [5.762, 1.92, 8.89], [3.841, 1.92, 10.258], [3.841, 3.841, 0.684], [5.762, 3.841, 2.052], [5.762, 5.762, 3.419], [3.841, 5.762, 4.787], [3.841, 3.841, 6.155], [5.762, 3.841, 7.522], [5.762, 5.762, 8.89], [3.841, 5.762, 10.258]]}, "structure_after_relaxing": {"cell_A": [[7.682, 0.0, 0.0], [0.0, 7.682, 0.0], [0.0, 0.0, 10.928]], "symbols": ["Si", "Si", "Si", "Si", "Si", "Si", "Si", "Si", "Si", "Si", "Si", "Si", "Si", "Si", "Si", "Si", "Si", "Si", "Si", "Si", "Si", "Si", "Ge", "Si", "Si", "Si", "Si", "Si", "Si", "Ge", "Si", "Ge"], "positions_A": [[0.007, -0.002, 0.692], [1.917, 0.0, 2.059], [1.917, 1.917, 3.415], [0.004, 1.916, 4.776], [0.004, -0.001, 6.138], [1.917, 0.003, 7.509], [1.92, 1.92, 8.88], [0.028, 1.918, 10.27], [0.004, 3.845, 0.687], [1.917, 3.841, 2.059], [1.921, 5.765, 3.41], [0.007, 5.765, 4.77], [0.028, 3.84, 6.117], [1.917, 3.838, 7.508], [1.897, 5.762, 8.858], [0.005, 5.766, 10.248], [3.834, 0.02, 0.713], [5.765, 0.004, 2.054], [5.765, 1.921, 3.42], [3.837, 1.916, 4.777], [3.837, -0.004, 6.143], [5.765, -0.02, 7.489], [5.761, 1.895, 8.902], [3.812, 1.917, 10.271], [3.837, 3.821, 0.708], [5.765, 3.837, 2.054], [5.761, 5.761, 3.414], [3.834, 5.765, 4.771], [3.813, 3.844, 6.122], [5.765, 3.863, 7.487], [5.786, 5.786, 8.878], [3.838, 5.765, 10.249]]}}, "superlattice_before_relaxing": {"cell_A": [[7.682, 0.0, 0.0], [0.0, 7.682, 0.0], [0.0, 0.0, 32.972]], "symbols": ["Si", "Si", "Si", "Si", "Ge", "Si", "Si", "Ge", "Si", "Si", "Si", "Si", "Si", "Ge", "Si", "Si", "Ge", "Si", "Si", "Si", "Ge", "Ge", "Ge", "Si", "Si", "Si", "Ge", "Si", "Si", "Si", "Ge", "Si", "Si", "Si", "Si", "Si", "Si", "Si", "Si", "Si", "Ge", "Si", "Si", "Si", "Si", "Si", "Ge", "Si", "Si", "Si", "Si", "Si", "Si", "Si", "Si", "Si", "Si", "Si", "Si", "Si", "Si", "Si", "Si", "Si", "Si", "Si", "Si", "Si", "Si", "Si", "Ge", "Si", "Si", "Si", "Si", "Si", "Si", "Ge", "Si", "Ge", "Si", "Si", "Si", "Si", "Si", "Si", "Si", "Si", "Si", "Si", "Si", "Si", "Si", "Si", "Si", "Si"], "positions_A": [[0.007, 7.661, 0.724], [1.901, 7.679, 2.109], [1.917, 1.935, 3.444], [0.004, 1.948, 4.805], [0.039, 0.004, 6.192], [1.925, 7.682, 7.642], [1.941, 1.909, 8.986], [0.03, 1.923, 10.395], [0.013, 3.861, 0.721], [1.923, 3.844, 2.078], [1.92, 5.747, 3.449], [0.027, 5.734, 4.826], [7.671, 3.838, 6.192], [1.921, 3.841, 7.594], [1.917, 5.773, 9.008], [0.024, 5.757, 10.4], [3.834, 0.003, 0.701], [5.781, 0.02, 2.078], [5.765, 1.928, 3.442], [3.837, 1.945, 4.799], [3.803, 7.682, 6.186], [5.758, 7.677, 7.594], [5.74, 1.959, 8.985], [3.813, 1.948, 10.373], [3.826, 3.839, 0.7], [5.758, 3.822, 2.047], [5.761, 5.755, 3.449], [3.814, 5.737, 4.82], [3.853, 3.841, 6.186], [5.762, 3.846, 7.546], [5.765, 5.723, 9.008], [3.817, 5.735, 10.378], [0.007, 7.661, 11.777], [1.901, 7.679, 13.162], [1.917, 1.935, 14.497], [0.004, 1.948, 15.859], [0.013, 3.861, 11.775], [1.923, 3.844, 13.131], [1.92, 5.747, 14.503], [0.027, 5.734, 15.879], [3.834, 0.003, 11.755], [5.781, 0.02, 13.132], [5.765, 1.928, 14.496], [3.837, 1.945, 15.853], [3.826, 3.839, 11.754], [5.758, 3.822, 13.101], [5.761, 5.755, 14.503], [3.814, 5.737, 15.874], [0.007, 7.68, 17.273], [1.917, 0.0, 18.64], [1.917, 1.917, 19.996], [0.004, 1.916, 21.357], [0.004, 7.681, 22.718], [1.917, 0.003, 24.09], [1.92, 1.92, 25.46], [0.028, 1.918, 26.85], [0.004, 3.845, 17.267], [1.917, 3.841, 18.639], [1.921, 5.765, 19.99], [0.007, 5.765, 21.351], [0.028, 3.84, 22.698], [1.917, 3.838, 24.089], [1.897, 5.762, 25.439], [0.005, 5.766, 26.828], [3.834, 0.02, 17.293], [5.765, 0.004, 18.635], [5.765, 1.921, 20.001], [3.837, 1.916, 21.357], [3.837, 7.678, 22.724], [5.765, 7.662, 24.069], [5.761, 1.895, 25.482], [3.812, 1.917, 26.851], [3.837, 3.821, 17.288], [5.765, 3.837, 18.634], [5.761, 5.761, 19.995], [3.834, 5.765, 21.352], [3.813, 3.844, 22.703], [5.765, 3.863, 24.068], [5.786, 5.786, 25.459], [3.838, 5.765, 26.829], [0.007, 7.68, 28.201], [1.917, 0.0, 29.568], [1.917, 1.917, 30.924], [0.004, 1.916, 32.285], [0.004, 3.845, 28.195], [1.917, 3.841, 29.567], [1.921, 5.765, 30.918], [0.007, 5.765, 32.279], [3.834, 0.02, 28.221], [5.765, 0.004, 29.563], [5.765, 1.921, 30.929], [3.837, 1.916, 32.285], [3.837, 3.821, 28.216], [5.765, 3.837, 29.562], [5.761, 5.761, 30.923], [3.834, 5.765, 32.28]]}, "superlattice_after_relaxing": {"cell_A": [[7.682, 0.0, 0.0], [0.0, 7.682, 0.0], [0.0, 0.0, 32.972]], "symbols": ["Si", "Si", "Si", "Si", "Ge", "Si", "Si", "Ge", "Si", "Si", "Si", "Si", "Si", "Ge", "Si", "Si", "Ge", "Si", "Si", "Si", "Ge", "Ge", "Ge", "Si", "Si", "Si", "Ge", "Si", "Si", "Si", "Ge", "Si", "Si", "Si", "Si", "Si", "Si", "Si", "Si", "Si", "Ge", "Si", "Si", "Si", "Si", "Si", "Ge", "Si", "Si", "Si", "Si", "Si", "Si", "Si", "Si", "Si", "Si", "Si", "Si", "Si", "Si", "Si", "Si", "Si", "Si", "Si", "Si", "Si", "Si", "Si", "Ge", "Si", "Si", "Si", "Si", "Si", "Si", "Ge", "Si", "Ge", "Si", "Si", "Si", "Si", "Si", "Si", "Si", "Si", "Si", "Si", "Si", "Si", "Si", "Si", "Si", "Si"], "positions_A": [[0.004, 7.686, 0.701], [1.897, 7.683, 2.094], [1.917, 1.939, 3.431], [0.008, 1.95, 4.802], [0.042, 0.004, 6.192], [1.926, 7.681, 7.648], [1.942, 1.91, 8.994], [0.032, 1.926, 10.408], [-0.002, 3.837, 0.688], [1.92, 3.84, 2.044], [1.916, 5.743, 3.428], [0.031, 5.733, 4.821], [7.672, 3.838, 6.191], [1.922, 3.842, 7.597], [1.918, 5.772, 9.017], [0.026, 5.755, 10.413], [3.838, 0.005, 0.696], [5.785, 0.026, 2.072], [5.766, 1.928, 3.444], [3.834, 1.946, 4.796], [3.799, 7.68, 6.183], [5.758, 7.677, 7.596], [5.74, 1.962, 8.992], [3.812, 1.951, 10.386], [3.843, 3.836, 0.684], [5.762, 3.816, 2.046], [5.766, 5.757, 3.441], [3.81, 5.736, 4.806], [3.852, 3.844, 6.182], [5.762, 3.847, 7.546], [5.765, 5.72, 9.017], [3.815, 5.732, 10.391], [0.007, 7.66, 11.789], [1.901, 7.677, 13.175], [1.916, 1.921, 14.527], [-0.005, 1.926, 15.887], [0.019, 3.863, 11.799], [1.924, 3.845, 13.171], [1.922, 5.761, 14.539], [0.02, 5.756, 15.913], [3.835, 0.003, 11.766], [5.782, 0.019, 13.145], [5.766, 1.927, 14.509], [3.845, 1.92, 15.878], [3.821, 3.839, 11.776], [5.758, 3.822, 13.118], [5.76, 5.755, 14.523], [3.821, 5.762, 15.914], [-0.002, 7.688, 17.253], [1.921, 0.009, 18.608], [1.923, 1.913, 19.984], [0.003, 1.915, 21.339], [0.005, 7.682, 22.706], [1.917, 0.003, 24.082], [1.92, 1.919, 25.457], [0.029, 1.915, 26.85], [0.001, 3.835, 17.266], [1.923, 3.832, 18.623], [1.921, 5.768, 19.963], [0.011, 5.765, 21.335], [0.029, 3.84, 22.684], [1.916, 3.837, 24.081], [1.897, 5.762, 25.434], [0.005, 5.768, 26.825], [3.843, 0.007, 17.254], [5.761, 0.0, 18.62], [5.759, 1.92, 19.985], [3.838, 1.915, 21.35], [3.836, 7.676, 22.715], [5.765, 7.661, 24.061], [5.76, 1.893, 25.48], [3.81, 1.917, 26.855], [3.839, 3.833, 17.256], [5.759, 3.84, 18.622], [5.76, 5.761, 19.985], [3.83, 5.766, 21.337], [3.811, 3.845, 22.692], [5.765, 3.862, 24.06], [5.785, 5.786, 25.455], [3.836, 5.766, 26.83], [0.01, 7.678, 28.206], [1.915, -0.004, 29.586], [1.91, 1.926, 30.929], [0.003, 1.92, 32.303], [0.004, 3.846, 28.189], [1.91, 3.846, 29.569], [1.916, 5.756, 30.943], [-0.005, 5.763, 32.307], [3.83, 0.019, 28.229], [5.766, 0.004, 29.567], [5.772, 1.922, 30.931], [3.838, 1.943, 32.271], [3.837, 3.823, 28.222], [5.772, 3.838, 29.562], [5.766, 5.76, 30.925], [3.846, 5.739, 32.284]]}, "run_times": ["r²SCAN+rVV10 relaxation of a strained layer in VASP, 2 runs (32 atoms): 487 to 1,381 s each on 16 vCPUs (AMD EPYC).", "r²SCAN and HSE06 levels of a strained layer in VASP, 2 runs (32 atoms): 746 to 764 s each on 16 vCPUs (AMD EPYC).", "r²SCAN levels of a strained layer, without and with spin–orbit coupling, in VASP, 2 runs (32 atoms): 443 to 536 s each on 16 vCPUs (AMD EPYC, Intel Xeon).", "r²SCAN relaxation of the superlattice in VASP (96 atoms): 312 s on 60 vCPUs (AMD EPYC)."]}